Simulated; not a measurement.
{"formula": "Mn5Ga2Al", "space_group": "I4/mmm", "property": "orbital make-up of the electronic states", "method": {"name": "r²SCAN, with Löwdin's projections of the states", "program": "our DFT code", "known_error": "In our tests on 61 crystals, our DFT code and VASP agreed within 0.05 eV on a centre and 1 point on a share nine times in ten, but another choice of orbitals often changes a share by 10 to 60% of itself, and typically moves a centre by 0.1 eV, or by 0.3 for an early metal's d and 0.7 for a metal's p."}, "notes": ["Our DFT code projects the states on free atoms' orbitals, made orthogonal by Löwdin's method, and our own script averages over energy, so counts and shares are approximate.", "A shell's centre is the mean energy of the middle 80% of its filled states, over all its element's atoms, and its marks are the means around their 10% and 90% points. Its count includes its share of the bonds, so a formally empty shell has one too.", "Energies are from the Fermi level, and states are counted down to −12 eV, or −17 for Ga 4s, Ga 4p and Al 3p. A shell may have gaps between its marks, so its centre is a mean and needn't be a level. Weight in a distant band can pull a mark far out, and the centre too.", "Densities of states are of both spins, and are converged to about 5%, except beside narrow peaks and in dips. Those at the Fermi level are averaged over about 0.1 eV, so beside a steep edge they take in its tail.", "The rest of the states lies in shells that aren't named, such as most elements' outer s, or in no orbital, as between the atoms. Most metals' empty p shells aren't projected on, so their neighbours' counts and shares take in part of that weight.", "The remaining notes are on the crystal's structure and ground state.", "r²SCAN can give a metal moments that are too large, or that the real one lacks, and can choose the wrong order.", "r²SCAN's large moments on Mn made several metals' volumes over 5% too large in our tests."], "structure": {"cell": {"a": 3.949, "c": 14.4}, "sites": [["Mn", "2a", 0, 0, 0], ["Mn", "8g", 0, 0.5, 0.1267], ["Ga", "4e", 0, 0, 0.2493], ["Al", "2b", 0, 0, 0.5]], "relaxed_in": "r²SCAN", "starting_structure": "a calculated one from the Alexandria database"}, "values": {"filled_shells": {"Mn 3d": {"electrons_per_atom": 5.7, "centre_eV": -2.83, "lower_mark_eV": -4.4, "upper_mark_eV": -0.8}, "Ga 4s": {"electrons_per_atom": 1.2, "centre_eV": -7.24, "lower_mark_eV": -10.4, "upper_mark_eV": -2.9}, "Ga 4p": {"electrons_per_atom": 2.6, "centre_eV": -3.88, "lower_mark_eV": -8.3, "upper_mark_eV": -0.9}, "Al 3p": {"electrons_per_atom": 2.8, "centre_eV": -3.31, "lower_mark_eV": -6.1, "upper_mark_eV": -0.6}}, "states_at_the_fermi_level_per_eV_per_atom": 0.49, "mean_states_per_eV_per_atom_in_ranges_from_the_fermi_level": {"−1.5 to 0 eV": 0.62, "−0.3 to 0 eV": 0.58, "0 to 0.3 eV": 0.51, "0 to 1.5 eV": 0.65}, "shares_at_the_fermi_level_percent": {"Mn 3d": 69, "Ga 4p": 10, "Al 3p": 10, "Ga 4s": 1, "the rest": 11}, "states_at_the_fermi_level_per_eV_per_atom_of_its_element": {"Mn 3d": 0.54, "Ga 4s": 0.01, "Ga 4p": 0.2, "Al 3p": 0.38}}, "ground_state": {"method": "r²SCAN", "program": "our DFT code", "energy_above_hull_meV_per_atom": 29, "magnetic_order": "antiferromagnetic"}, "notes_on_the_results": {"notes": ["Within 1.5 eV of the Fermi level the density of states, per eV and atom and averaged over about 0.1 eV, is highest (0.93) at the upper end of that range. Within 1.5 eV of the Fermi level it is lowest (0.48) at −0.05 eV."]}, "run_times": {"this_property": ["Our DFT code, r²SCAN single point with density of states (16 atoms, 243 k-points, 1,445-point k-mesh for the density of states, spin-polarised): 33 s on 16 vCPUs (AMD EPYC)."]}}